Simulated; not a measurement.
{"stack_from_the_bottom_up": "Rh(111) | Ti-terminated C49 TiSi2(010)", "subject": "The electrical resistance and the adhesion of a clean, sharp join of two conductors, as at the floor of a via in a chip's wiring.", "series": ["Sharp joins with Rh(111) (what changes is the other conductor, and with it the match of the lattices)", "Sharp joins with Ti-terminated C49 TiSi2(010) (what changes is the other conductor, and with it the match of the lattices)"], "method": {"structure": "Plane-wave PAW r²SCAN in our DFT code, at 0 K, with a smooth cutoff centred on 450 eV and no spin–orbit coupling. The slab has 120 atoms and 75 Å², with vacuum beyond it and a dipole correction. Its crystals share one plane lattice, at which each bulk was relaxed along the normal. Each lead's outer planes keep that bulk's spacing, and the upper ones move as one block. The rest was relaxed with 10 k-points in the plane and 0.2 eV of Gaussian smearing, with spin. The candidate forms were ranked without spin, and only the lowest few were tried with it.", "search": "The learned potentials PET-MAD-XS and PET-MAD proposed forms, in 360 relaxations and short anneals. Those varied each crystal's translation and twin, and the number of each lead's atoms at its face (by whole formula units), which come from or go to its bulk. 2 of 2 independent searches ended within 0.01 J/m² of PET-MAD's lowest. r²SCAN relaxed 5 forms, and the lowest that kept both leads' crystals whole is given, whose start PET-MAD had put 0.10 J/m² over its own. The faces, their terminations and orientation, and the repeat were chosen, and not searched. The interfaces were kept sharp, so mixing and reaction weren't tried.", "resistance": "Landauer transmission at zero bias between two semi-infinite perfect crystals, from plane-wave PAW DFT in our DFT code, in r²SCAN, PBEsol and LAK (the meta-GGA of Lebeda, Aschebrock and Kümmel), all on one structure. The junction's potential comes from a slab of 288 atoms, with about 15 Å or more of each crystal, k-points that span 38 Å or more, a Gaussian smearing of 0.1 eV and no search for lower electronic states. Each crystal's potential comes from a bulk run of its own. The plane waves fade out smoothly around 450 eV in r²SCAN, 360 eV in PBEsol and 570 eV in LAK. The conductance per area, G, is averaged over the electrons' energies at 300 K, with the atoms at rest, and is summed over 62 inequivalent k-points in r²SCAN, on a fixed mesh of 12×10. With G₁ and G₂ the perfect crystals' ballistic conductances, the specific resistance is 1/G − (1/G₁ + 1/G₂)/2, a formula that takes the arriving electrons' directions to be randomised. 1 fΩ m² is 10⁻¹⁵ Ω m².", "adhesion": "The work of adhesion parts two materials. A bare lead is left with a perfect, pure face, for which any atoms come from or go to its bulk. Each half keeps the stack's plane lattice, and was shaken and relaxed by r²SCAN, with no search for reconstructions. The energies are single points with 22 k-points and 0.15 eV of smearing, extrapolated to none, each with a search for lower electronic states, which tries other magnetic orders in r²SCAN only. PBEsol and RPBE use r²SCAN's structures, scaled evenly to their own mean volume of the two leads."}, "checks_and_errors": {"resistance": "This method missed its lab check. On sharp joins of 27 pairs of elemental metals, the main method differed from the resistances measured in cold, mostly sputtered multilayers by a factor of 1.8 on average, with 16 too high, and several off by over threefold. A magnet counted by a quarter of the sum of its two spins' resistances. Without the 4 pairs that mix most in those samples the mean factor was 1.6. Where two pairs' measurements differ by over 75%, it ordered them rightly 83% of the time. Through a layer of h-BN it was many orders of magnitude under the one measurement, whose transferred sheet may not have been in clean contact. We found no usable measurement for a conducting liner, a residue or a compound's join. As a second code, SIESTA with TBtrans repeated 88 of our smaller junctions in PBEsol, on the same structures and by the same formula. Of those, 53 had a liner or residue, and 81 were drawn at random. It gave no result on 2 more. It hadn't finished 2 more. Our DFT code's whole resistance differed from SIESTA's by a median 1.9%, and by at most 17%.", "adhesion": "Works of adhesion missed our lab check, on 12 similar pairs, nearly all with Cu. Clean cells at 0 K differed from the measurements, most of which were made hot, by 99% of their size on average (10 too high).", "our_tests_of_these_stacks": "In 12 stacks, longer leads with refined k-points moved the resistance by under 4%, but by 9% through graphene. In eight, denser k-points moved the work by under 1%. Relaxing 4 Å more of each lead moved the work by up to 3%, and the resistance by up to 4% in six joins and by 5, 9 and 21% through three crystalline films. In 12 joins drawn at random, a search of twice the effort from another seed found a form over 0.01 J/m² lower once, by 0.02 J/m². Another orientation can change both values far more. ", "limits": "A real join is often rough, mixed or contaminated. A small repeat has no widely spaced misfit dislocations, and fixes the crystals' orientation and strain."}, "layers_in_r²SCAN": {"lower Rh": {"crystal": "fcc", "surface_cells": 12, "principal_strains_in_the_plane_percent": [1.8, -1.5], "strain_along_the_normal_percent": -0.1}, "upper TiSi2": {"crystal": "C49", "axes_of_its_indices_A": [3.5, 13.5, 3.6], "surface_cells": 6, "principal_strains_in_the_plane_percent": [1.5, -1.7], "strain_along_the_normal_percent": 0.1, "least_angle_between_its_closest_rows_and_those_of_the_crystal_below_deg": 14}, "atoms_added_to_the_lower_and_the_upper_lead's_perfect_face": [0, 0]}, "resistance": {"by_method": {"r²SCAN": {"specific_resistance_fOhm_m2": 7.47, "conductance_per_fOhm_m2": 0.09996, "perfect_crystal's_ballistic_conductance_per_fOhm_m2": {"lower Rh": 2.21, "upper TiSi2": 0.216}, "percent_of_channels_reflected": {"lower Rh": 95.5, "upper TiSi2": 53.8}, "percent_that_must_reflect_for_want_of_a_channel_at_the_same_wavevector_of_this_cell": {"lower Rh": 90.0, "upper TiSi2": 1.0}, "change_in_the_resistance_on_every_other_k_point_percent": -4.7}, "PBEsol": {"specific_resistance_fOhm_m2": 6.85, "conductance_per_fOhm_m2": 0.108, "perfect_crystal's_ballistic_conductance_per_fOhm_m2": {"lower Rh": 2.2, "upper TiSi2": 0.229}, "percent_of_channels_reflected": {"lower Rh": 95.1, "upper TiSi2": 52.8}, "percent_that_must_reflect_for_want_of_a_channel_at_the_same_wavevector_of_this_cell": {"lower Rh": 90.0, "upper TiSi2": 0.0}, "change_in_the_resistance_on_every_other_k_point_percent": -1.6}, "LAK": {"specific_resistance_fOhm_m2": 7.54, "conductance_per_fOhm_m2": 0.09924, "perfect_crystal's_ballistic_conductance_per_fOhm_m2": {"lower Rh": 2.23, "upper TiSi2": 0.217}, "percent_of_channels_reflected": {"lower Rh": 95.6, "upper TiSi2": 54.2}, "percent_that_must_reflect_for_want_of_a_channel_at_the_same_wavevector_of_this_cell": {"lower Rh": 90.0, "upper TiSi2": 0.0}, "program's_estimate_of_the_k_sum's_error_in_the_conductance_percent": 0.9}}, "range_across_methods_as_percent_of_their_mean": 9.6, "what_it_adds_to_a_via_of_10_by_10_nm_in_r²SCAN_ohm": 74.7, "specific_resistance_if_the_join_scattered_every_electron_at_random_from_r²SCAN's_leads_fOhm_m2": 2.54}, "adhesion": {"lower Rh | upper TiSi2": {"work_of_adhesion_J_m2": {"r²SCAN": 4.2, "PBEsol": 4.51, "RPBE": 3.55}, "work_functions_of_the_parted_faces_in_r²SCAN_eV": {"lower half": 5.13, "upper half": 3.38}}}, "other_low_forms": [{"r²SCAN_energy_over_the_given_form_J_m2": 0.005, "r²SCAN_specific_resistance_fOhm_m2": 7.62}], "with_copper_for_comparison": {"Cu(111) | Rh(111)": {"specific_resistance_fOhm_m2": {"r²SCAN": 0.422, "PBEsol": 0.427, "LAK": 0.418}, "work_of_adhesion_J_m2": {"r²SCAN": 3.27, "PBEsol": 3.48, "RPBE": 2.46}}, "Cu(111) | Ti-terminated C49 TiSi2(010)": {"specific_resistance_fOhm_m2": {"r²SCAN": 9.33, "PBEsol": 9.14, "LAK": 9.45}, "work_of_adhesion_J_m2": {"r²SCAN": 2.54, "PBEsol": 2.82, "RPBE": 1.97}}}, "bonds_and_charges_in_r²SCAN": {"lower Rh | upper TiSi2": {"spacing_of_the_two_first_layers_A": 2.06, "their_ranges_of_heights_A": [0.48, 0.1], "pairs_of_the_two_materials": {"Rh-Si": {"shortest_A": 2.4, "within_3.04_A": {"per_nm2": 17.3, "mean_A": 2.62}}, "Rh-Ti": {"shortest_A": 2.34, "within_3.44_A": {"per_nm2": 30.6, "mean_A": 2.77}}}, "atoms_at_the_interface": {"lower Rh": {"Rh": {"atoms": 12, "mean_bader_charge_e": -0.32, "mean_hirshfeld_moment_muB": -0.01}}, "upper TiSi2": {"Ti": {"atoms": 6, "mean_bader_charge_e": 1.33, "mean_hirshfeld_moment_muB": 0.01}, "Si": {"atoms": 3, "mean_bader_charge_e": -0.41, "mean_hirshfeld_moment_muB": 0.0}}}}, "the leads' deeper relaxed planes": {"lower Rh": {"Rh": {"atoms": 24, "mean_bader_charge_e": 0.0, "mean_hirshfeld_moment_muB": -0.08}}, "upper TiSi2": {"Si": {"atoms": 18, "mean_bader_charge_e": -0.62, "mean_hirshfeld_moment_muB": 0.0}, "Ti": {"atoms": 6, "mean_bader_charge_e": 1.28, "mean_hirshfeld_moment_muB": -0.01}}}, "net_bader_charge_e_per_nm2": {"lower Rh": -5.3, "upper TiSi2": 5.3}}, "notes": ["r²SCAN found moments of up to 1.2 μB in the stack, 0.5 μB in the lower half and 1.2 μB in the upper half, counting the slab's far faces.", "RPBE found moments of up to 0.9 μB in the stack and 0.9 μB in the upper half, counting the slab's far faces.", "PBEsol found moments of up to 0.4 μB in the upper half, counting the slab's far faces."], "structure": {"about": "The relaxed slab. Its first 24 atoms and its next 24 are perfect crystal, which the lower and the upper lead continue.", "cell_A": [[7.983, 0.0, 0.0], [2.8836, 9.4274, 0.0], [0.0, 0.0, 34.0]], "atoms_A": [["Rh", 2.687, 3.19, 8.692], ["Rh", 9.396, 5.547, 8.692], ["Rh", 8.121, 7.904, 8.692], ["Rh", 3.962, 0.833, 8.692], ["Rh", 5.348, 3.19, 8.692], ["Rh", 4.074, 5.547, 8.692], ["Rh", 2.799, 7.904, 8.692], ["Rh", 6.623, 0.833, 8.692], ["Rh", 8.009, 3.19, 8.692], ["Rh", 6.735, 5.547, 8.692], ["Rh", 5.46, 7.904, 8.692], ["Rh", 1.301, 0.833, 8.692], ["Rh", 1.363, 3.987, 6.5], ["Rh", 8.072, 6.344, 6.5], ["Rh", 6.797, 8.701, 6.5], ["Rh", 2.638, 1.631, 6.5], ["Rh", 4.024, 3.987, 6.5], ["Rh", 2.75, 6.344, 6.5], ["Rh", 9.458, 8.701, 6.5], ["Rh", 5.299, 1.631, 6.5], ["Rh", 6.685, 3.987, 6.5], ["Rh", 5.411, 6.344, 6.5], ["Rh", 4.136, 8.701, 6.5], ["Rh", 7.96, 1.631, 6.5], ["Ti", 2.696, 8.207, 24.06], ["Ti", 4.396, 5.065, 24.06], ["Ti", 6.095, 1.922, 24.06], ["Ti", 7.537, 6.636, 24.06], ["Ti", 1.254, 3.494, 24.06], ["Ti", 2.954, 0.351, 24.06], ["Si", 0.533, 1.137, 24.672], ["Si", 5.116, 7.422, 24.672], ["Si", 6.816, 4.279, 24.672], ["Si", 8.258, 8.993, 24.672], ["Si", 1.975, 5.851, 24.672], ["Si", 3.675, 2.708, 24.672], ["Si", 4.266, 8.993, 26.244], ["Si", 5.966, 5.851, 26.244], ["Si", 7.666, 2.708, 26.244], ["Si", 9.108, 7.422, 26.244], ["Si", 2.825, 4.279, 26.244], ["Si", 4.525, 1.137, 26.244], ["Ti", 2.104, 1.922, 26.855], ["Ti", 6.687, 8.207, 26.855], ["Ti", 8.387, 5.065, 26.855], ["Ti", 6.945, 0.351, 26.855], ["Ti", 3.546, 6.636, 26.855], ["Ti", 5.245, 3.494, 26.855], ["Rh", 6.642, 0.739, 15.618], ["Rh", 5.389, 3.208, 15.67], ["Rh", 4.098, 5.508, 15.272], ["Rh", 2.834, 7.833, 15.292], ["Rh", 1.315, 0.851, 15.265], ["Rh", 8.04, 3.194, 15.185], ["Rh", 6.829, 5.485, 15.188], ["Rh", 5.493, 7.837, 15.369], ["Rh", 3.944, 0.752, 15.234], ["Rh", 2.712, 3.122, 15.21], ["Rh", 9.44, 5.513, 15.398], ["Rh", 8.11, 7.855, 15.221], ["Rh", 5.336, 1.607, 13.143], ["Rh", 4.069, 3.95, 13.069], ["Rh", 2.797, 6.317, 13.06], ["Rh", 9.49, 8.685, 13.089], ["Rh", 7.963, 1.591, 13.074], ["Rh", 6.695, 3.928, 13.047], ["Rh", 5.464, 6.306, 13.038], ["Rh", 4.176, 8.676, 13.056], ["Rh", 2.67, 1.573, 12.994], ["Rh", 1.428, 3.967, 13.016], ["Rh", 8.132, 6.337, 13.02], ["Rh", 6.806, 8.663, 13.003], ["Rh", 4.022, 2.394, 10.87], ["Rh", 2.752, 4.758, 10.862], ["Rh", 9.458, 7.12, 10.864], ["Rh", 5.291, 0.045, 10.876], ["Rh", 6.667, 2.388, 10.869], ["Rh", 5.405, 4.744, 10.858], ["Rh", 4.129, 7.108, 10.865], ["Rh", 7.945, 0.04, 10.87], ["Rh", 1.344, 2.394, 10.854], ["Rh", 8.061, 4.748, 10.86], ["Rh", 6.791, 7.101, 10.845], ["Rh", 2.62, 0.033, 10.837], ["Ti", 9.136, 7.491, 17.357], ["Ti", 2.924, 4.262, 17.366], ["Ti", 4.644, 1.205, 17.434], ["Ti", 7.575, 2.618, 17.406], ["Ti", 4.182, 8.998, 17.389], ["Si", 5.272, 3.498, 18.049], ["Si", 6.674, 8.242, 17.43], ["Si", 8.371, 5.043, 17.491], ["Si", 2.133, 1.91, 17.348], ["Si", 2.73, 8.117, 19.426], ["Si", 4.347, 5.155, 19.417], ["Si", 6.104, 1.927, 19.594], ["Si", 7.523, 6.646, 19.217], ["Si", 1.265, 3.466, 19.222], ["Si", 2.955, 0.367, 19.239], ["Ti", 0.545, 1.119, 20.082], ["Ti", 5.147, 7.449, 20.067], ["Ti", 6.821, 4.308, 20.081], ["Ti", 8.26, 8.973, 20.089], ["Ti", 1.932, 5.821, 20.061], ["Ti", 3.673, 2.724, 20.088], ["Si", 4.275, 8.991, 22.037], ["Si", 5.968, 5.86, 22.034], ["Si", 7.675, 2.709, 22.043], ["Si", 9.103, 7.414, 22.034], ["Si", 2.815, 4.281, 22.034], ["Si", 4.519, 1.136, 22.047], ["Si", 6.95, 0.342, 22.08], ["Si", 3.543, 6.636, 22.062], ["Si", 5.242, 3.504, 22.078], ["Si", 6.687, 8.209, 22.063], ["Si", 8.387, 5.064, 22.061], ["Si", 2.105, 1.923, 22.061], ["Ti", 5.882, 5.814, 17.337], ["Si", 3.512, 6.644, 17.386], ["Si", 6.933, 0.349, 18.034]]}, "run_times": ["r²SCAN relaxation of a bulk crystal, in our DFT code (1 atoms): 4 s on 8 vCPUs (AMD EPYC).", "r²SCAN relaxation of a bulk crystal, in our DFT code (6 atoms): 19 s on 16 vCPUs (AMD EPYC).", "r²SCAN relaxation of the bulk crystals on their common plane lattice, in our DFT code (6 atoms): 164 s on 16 vCPUs (Intel Xeon).", "search for the stack's forms with the learned potentials PET-MAD-XS and PET-MAD, 2 runs (120 atoms): 510 to 573 s each on 16 vCPUs (Intel Xeon).", "r²SCAN relaxation of the stack, in our DFT code, 5 runs (118 to 120 atoms): 520 to 4,776 s each on 16 vCPUs (AMD EPYC, Intel Xeon).", "r²SCAN single point of a strained bulk crystal, in our DFT code (1 atoms): 131 s on 16 vCPUs (Intel Xeon).", "r²SCAN single point, in our DFT code, 4 runs (120 atoms): 132 to 220 s each on one H100.", "r²SCAN relaxation of the stack, in our DFT code, 2 runs (120 atoms): 34 to 35 s each on one H100.", "r²SCAN relaxation of one of the parted halves, in our DFT code, 4 runs (60 atoms): 78 to 649 s each on 16 vCPUs (AMD EPYC, Intel Xeon).", "r²SCAN single point, in our DFT code, 4 runs (60 atoms): 1,400 to 4,826 s each on 16 vCPUs (Intel Xeon, Intel Xeon Platinum 8259CL).", "PBEsol relaxation of a bulk crystal, in our DFT code (1 atoms): 9 s on 8 vCPUs (AMD EPYC).", "PBEsol relaxation of a bulk crystal, in our DFT code (6 atoms): 54 s on 16 vCPUs (Intel Xeon).", "PBEsol single point, in our DFT code, 2 runs (60 atoms): 286 to 541 s each on 16 vCPUs (Intel Xeon, Intel Xeon Platinum 8259CL).", "RPBE relaxation of a bulk crystal, in our DFT code (1 atoms): 6 s on 8 vCPUs (AMD EPYC).", "RPBE relaxation of a bulk crystal, in our DFT code (6 atoms): 84 s on 16 vCPUs (Intel Xeon).", "RPBE single point, in our DFT code, 2 runs (60 atoms): 196 to 296 s each on 16 vCPUs (AMD EPYC).", "PBEsol single point, in our DFT code (120 atoms): 773 s on 32 vCPUs (Intel Xeon).", "RPBE single point, in our DFT code (120 atoms): 477 s on 32 vCPUs (AMD EPYC).", "r²SCAN transmission in our DFT code (288 atoms): 2,824 s on 32 vCPUs (AMD EPYC).", "PBEsol transmission in our DFT code (288 atoms): 125 s on one H100.", "LAK transmission in our DFT code (288 atoms): 185 s on one H100.", "LAK transmission in our DFT code, in which at least one calculation stopped for want of memory (288 atoms): 1,130 s on 32 vCPUs (AMD EPYC).", "LAK transmission in our DFT code (288 atoms): 17,264 s on 32 vCPUs (AMD EPYC).", "r²SCAN transmission in our DFT code (288 atoms): 147 s on one H100."]}